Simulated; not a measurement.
{"series": "Ni(CH3NC(CH3)NCH2)(Me-amd)* (Me-amd is N,N'-dimethylacetamidinate, C4H9N2), on the clean faces of conductors", "what_changes": "the face", "about": "These values are gathered from the members' own records, and the series may have further members that aren't given here. A pair of members is compared in the methods that have both. The methods disagree on it if two put it in opposite orders, each by more than any stated margin, and it's otherwise too close to tell if one is within that margin. Signs are counted likewise. A percentage is null where the mean size is within the margin. Agreement between methods doesn't show that they're right.", "quantities": [{"quantity": "the energy of Ni(solid) + 8 CH4(g) + 4 NH3(g) → Ni(CH3NC(CH3)NCH2)(Me-amd)* + 13.5 H2(g), in eV", "methods_and_checks": ["Plane-wave PAW DFT. rev-vdW-DF2 made the structures and vibrations, from starts that learned potentials proposed, and r²SCAN+rVV10, optB88-vdW and RPBE are single points on those structures. optB88-vdW is close kin to rev-vdW-DF2, so their agreement shows little, and RPBE has no dispersion, so it binds large fragments too weakly. A star marks what is adsorbed. Each fragment is alone in its cell on a clean face, where a film that grows is crowded and rough. Energies are electronic, with no zero-point energy unless they say so. Against 9 binding energies of H, O and small molecules on Ru, Rh and Ir, derived from measurements, the mean absolute error was 0.33 eV (29% of the mean size) in rev-vdW-DF2, 0.49 (43%) in r²SCAN+rVV10, 0.33 (29%) in optB88-vdW and 0.29 (25%) in RPBE. In rev-vdW-DF2, all of them were too strong. RPBE's error is mostly that of NH₃ and two alkanes, which it binds too weakly or not at all. In rev-vdW-DF2, 7 differences between them of over 0.2 eV (0.61 on average) were 25% off, and 100% had the right sign. So rev-vdW-DF2 missed our pass mark (0.2 eV and 25%, with differences under 50% off and 85% right in sign). Trends between faces are barely tested. No measured case had a halogen, a precursor or a large ligand, or was on Mo or a compound. In all 26 whole reactions that were checked against tabulated enthalpies (of metal halides, carbonyls and RuO₄), all four methods put the way from the gaseous precursor to the film too far uphill, by a mean 1.6 to 1.9 eV a molecule (47% to 57% of the mean size). Their spread doesn't show this error, and how it's shared among the steps is unknown."], "members": [{"member": "Ni(111)", "rev-vdW-DF2": 7.39, "r²SCAN+rVV10": 8.34, "optB88-vdW": 7.19, "RPBE": 12.71}, {"member": "NiAl(100)", "note": "In DFT 1 of its 4 starts didn't stay whole, and the lowest of those became Ni(CH3NC(CH3)NCH2)* + Me-amd*, so this minimum may be a high and short-lived one, whose energy is no guide to how strongly the face binds it.", "rev-vdW-DF2": 4.05, "r²SCAN+rVV10": 5.03, "optB88-vdW": 3.62, "RPBE": 8.2}, {"member": "NiAl(110)", "rev-vdW-DF2": 7.73, "r²SCAN+rVV10": 8.76, "optB88-vdW": 7.43, "RPBE": 12.17}, {"member": "NiSi(010)", "note": "It moves distant atoms of the slab by up to 0.46 Å, so its energy may include a change of the face itself. ", "rev-vdW-DF2": 5.57, "r²SCAN+rVV10": 6.34, "optB88-vdW": 5.37, "RPBE": 9.38}, {"member": "NiSi(111)", "rev-vdW-DF2": 5.15, "r²SCAN+rVV10": 5.91, "optB88-vdW": 4.86, "RPBE": 9.17}, {"member": "Ni₂Al₃(10-11)", "rev-vdW-DF2": 4.78, "r²SCAN+rVV10": 5.91, "optB88-vdW": 4.33, "RPBE": 8.76}, {"member": "δ-Ni₂Si(100)", "rev-vdW-DF2": 6.51, "r²SCAN+rVV10": 7.4, "optB88-vdW": 6.29, "RPBE": 10.55}], "agreement": {"margin": 0.05, "all methods but RPBE": {"on_each_member's_sign": {"agree": 7, "disagree": 0}, "on_each_pair's_order": {"agree": 20, "disagree": 0, "too_close_to_tell": 1}}, "all methods": {"on_each_member's_sign": {"agree": 7, "disagree": 0}, "on_each_pair's_order": {"agree": 19, "disagree": 1, "too_close_to_tell": 1}}, "r²SCAN+rVV10 against rev-vdW-DF2": {"on_each_member's_sign": {"agree": 7, "disagree": 0}, "on_each_pair's_order": {"agree": 20, "disagree": 0, "too_close_to_tell": 1}, "mean_difference": 0.93, "mean_absolute_difference_as_percent_of_the_mean_size": 15.8, "mean_absolute_difference_in_changes_between_members_as_percent_of_their_mean_size": 9.8}, "optB88-vdW against rev-vdW-DF2": {"on_each_member's_sign": {"agree": 7, "disagree": 0}, "on_each_pair's_order": {"agree": 21, "disagree": 0}, "mean_difference": -0.299, "mean_absolute_difference_as_percent_of_the_mean_size": 5.1, "mean_absolute_difference_in_changes_between_members_as_percent_of_their_mean_size": 7.3}, "RPBE against rev-vdW-DF2": {"on_each_member's_sign": {"agree": 7, "disagree": 0}, "on_each_pair's_order": {"agree": 20, "disagree": 1}, "mean_difference": 4.25, "mean_absolute_difference_as_percent_of_the_mean_size": 72.3, "mean_absolute_difference_in_changes_between_members_as_percent_of_their_mean_size": 31.7}}}]}